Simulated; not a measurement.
{"formula": "Cd2Ge2AsP3", "space_group": "C2", "property": "surface energy and band edges", "of": {"face": "(1 1 -1)", "terminations": ["P, with Ge at 0.12 Å beneath it as cut", "P, with CdGe at 0.13 Å beneath it as cut"]}, "method": {"name": "r²SCAN on a slab, with HSE06 for the band edges that are marked so", "program": "dft", "known_error": "In our tests on ten faces, ionisation energies were on average 0.4 eV off in HSE06 and 0.8 in r²SCAN, and up to 1.1 and 1.7 too low (MgO), and seven faces' affinities 0.3 and 0.4 eV off on average, and up to 0.9 and 1.2; the surface energy is untested."}, "notes": ["The cut breaks 4.4 Ge–P (2.34 to 2.35 Å), 2.2 Cd–As (2.64 Å) and 2.2 Cd–P (2.58 Å) bonds per nm², for the two new faces together.", "The slab's two sides differ, so its energy and stress are their means, and any pair of numbers is in the order of the terminations.", "The slab is bare and stoichiometric. A learned potential (PET-OMat) chose its cut and starting positions, from which r²SCAN relaxed it, with its middle held. A reconstruction may have been missed."], "structure": {"cell": {"a": 12.357, "b": 5.797, "c": 5.834, "beta": 117.71}, "sites": [["Cd", "4c", 0.1293, 0, 0.8706], ["Ge", "4c", 0.1266, 0.4874, 0.3812], ["As", "2a", 0, 0.7151, 0], ["P", "2b", 0, 0.2738, 0.5], ["P", "4c", 0.2495, 0.2395, 0.2846]], "relaxed_in": "r²SCAN", "starting_structure": "a calculated one from the Open Quantum Materials Database", "slab": {"atoms": 40, "thickness_A": 20.6, "surface_cell": {"a": 6.82, "b": 6.86, "gamma": 106.1}}}, "values": {"mean_surface_energy_J_per_m2": 0.68, "ionisation_energy_eV": [5.31, 5.18], "electron_affinity_eV": [4.37, 4.24], "ionisation_energy_hse06_eV": [5.52, 5.38], "electron_affinity_hse06_eV": [4.17, 4.04], "mean_tensile_surface_stress_averaged_over_directions_N_per_m": 0.8, "outer_atoms_move_out_from_slab_middle_A": [{"P": 0.28}, {"P": 0.33}]}, "ground_state": {"method": "r²SCAN", "program": "dft", "energy_above_hull_meV_per_atom": 3, "magnetic_order": "none"}, "notes_on_the_results": {"notes": ["Another cut of this face gives 0.69 J/m², as the mean of its two sides.", "The remaining notes are on the crystal's structure and ground state.", "At its size, the gap in r²SCAN is typically 20 to 40% too narrow, by our tests, and can be under half the real one."]}, "run_times": {"this_property": ["The learned potential PET-OMat, first guess at the structure, which DFT may not use (8 atoms): 10 s on 4 vCPUs (AMD EPYC).", "The learned potential PET-OMat, screening and relaxations of candidate slabs, 3 runs (at most 128 atoms): from 64 s (1 face) to 7.2 min (15 faces) on 16 vCPUs (AMD EPYC), summing to 9.4 min.", "r²SCAN single point, 35 runs: from 15 s (16 atoms, 105 k-points) to 5.1 min (64 atoms, 48 k-points, cell with vacuum) on 16 vCPUs, summing to 41 min.", "r²SCAN single point, 5 runs: from 17 s (8 atoms, 175 k-points) to 38 s (24 atoms, 9 k-points, cell with vacuum) on 4 vCPUs (AMD EPYC), summing to 2.5 min.", "r²SCAN relaxation in a fixed cell, 12 runs (cell with vacuum): from 35 s (24 atoms, 16 k-points, 5 steps) to 3.2 min (64 atoms, 12 k-points, 7 steps) on 16 vCPUs (AMD EPYC), summing to 16 min.", "r²SCAN single point with band energies, 6 runs (cell with vacuum): from 86 s (40 atoms, 25 k-points, bands at 20 k-points) to 3.4 min (64 atoms, 15 k-points, bands at 22 k-points) on 16 vCPUs (AMD EPYC), summing to 14 min.", "r²SCAN single point with band energies, 2 runs (8 atoms, bands at 1 k-point): 10 s (75 k-points) and 12 s (5×5×5 k-mesh) on 4 vCPUs (AMD EPYC).", "HSE06 single point with band energies (8 atoms, 75 k-points, bands at 3 k-points): 29 s on 16 vCPUs (Intel Xeon).", "HSE06 single point, 4 runs (cell with vacuum): from 6.9 min (24 atoms, 9 k-points) to 42 min (48 atoms, 6 k-points) on 16 vCPUs (AMD EPYC), summing to 96 min.", "HSE06 single point (48 atoms, 6 k-points, cell with vacuum): 32 min on 32 vCPUs (AMD EPYC).", "HSE06 single point, unfinished (48 atoms, 6 k-points, cell with vacuum): 5.0 h on 16 vCPUs (AMD EPYC).", "Together these used 144 vCPU-hours.", "These runs were for 8 cuts of its faces together."]}}